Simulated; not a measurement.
{"formula": "CaVF4", "space_group": "C2/c", "property": "magnetic ground state among collinear orders", "method": {"name": "r²SCAN+U (U = 1 eV on V)", "program": "dft", "known_error": "On oxides and halides with a U in our tests, it told rightly whether a magnet has a net moment or is an antiferromagnet in 158 of 184, missed measured ordered moments by 0.3 μB on average, and gave an order to 10 of 11 that really have none. Its competing phases and elements may have used any of our builds. Put on one zero, their energies agreed within 0.13 meV per atom in nine of ten, but about one magnetic run in fifty ended in another state."}, "notes": ["The moments are spins alone, and a site's is that within a sphere whose radius is about 0.4 of its atom's shortest bond.", "In our tests on five chlorides and bromides, the gap in r²SCAN with a U was up to 1.5 eV too narrow. We have tested no fluoride, whose gap may be several eV too narrow."], "caution": "Some of these results are doubtful; see the notes after them.", "values": {"magnetic_order": "ferromagnetic", "kind_of_order_is_decided_in_this_method": false, "net_moment_μB_per_formula_unit": 3.0, "magnetisation_T": 0.46, "site_moments_μB": {"V": 2.22}, "list_of_orders": [{"order": "parallel spins", "energy_meV_per_magnetic_atom": 0}, {"order": "spins opposed in none of the V–V pairs at 3.78 Å and half at 5.37 Å", "energy_meV_per_magnetic_atom": 0.0}, {"order": "spins opposed in 1/4 of the V–V pairs at 3.78 Å and 1/4 at 5.37 Å", "energy_meV_per_magnetic_atom": 1.7}, {"order": "spins opposed in half of the V–V pairs at 3.78 Å and half at 5.37 Å", "energy_meV_per_magnetic_atom": 3.3}, {"order": "spins opposed in all of the V–V pairs at 3.78 Å and half at 5.37 Å", "energy_meV_per_magnetic_atom": 6.8}]}, "structure": {"cell": {"a": 11.661, "b": 5.317, "c": 5.365, "beta": 113.18}, "sites": [["Ca", "4e", 0, 0.2459, 0.25], ["V", "4c", 0.25, 0.25, 0], ["F", "8f", 0.1093, 0.4477, 0.0289], ["F", "8f", 0.1443, 0.0331, 0.6425]], "relaxed_in": "r²SCAN+U (U = 1 eV on V)", "starting_structure": "a calculated one from the Alexandria database"}, "ground_state": {"method": "r²SCAN+U", "program": "dft", "energy_above_hull_meV_per_atom": 70}, "notes_on_the_results": {"notes": ["By their coarse meshes of k-points, the list's energies can be several meV off.", "The magnetic order is undecided, since the lowest states are too close to rank with confidence. One of them has opposed spins and no net moment, and the values are for another.", "This is the lowest state found from ten collinear starts. The list's distances and energies, per V, are from rougher runs with fewer k-points, on the structure relaxed from parallel spins. With the full k-points, and relaxed only where that promised a gain, the best other state lies within 0.1 meV per V of it. The gap depends on the order: in r²SCAN+U and on the same k-points, another state, with opposed spins and no net moment, has a gap that is 0.17 eV wider. The list leaves out further states, from +3.4 up."]}}